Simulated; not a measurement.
{"step": "SiH2Cl2* → SiHCl2* + H*", "covered_by": "Si*, 18 in the cell, or 15.6 a nm²", "face": "NiSi₂(111)", "about": "Part of a network of reactions for the thermal atomic layer deposition of NiSi2 on itself. The slab was cut from the crystal at rev-vdW-DF2's lattice (a = 5.437 Å), and is 10.9 Å thick, with its lowest 50% of atoms held and Si outermost. In rev-vdW-DF2 it had the lowest surface energy of 18 endings of 9 low-index faces that aren't polar, each in its smallest cell, at chemical potentials midway between those of the film's equilibria with its two neighbouring solids. In rev-vdW-DF2's tests of this slab with Cl, CO and an adatom, a finer k-mesh than the energies' moved an energy of adsorption by up to 0.02 eV (2.5%), a wider cell (where the site was the same) by 0.009 eV (1.1%), and more held layers by 0.01 eV (1.2%), where the percentages are of those energies' mean size.", "method": "Plane-wave PAW DFT in our DFT code. rev-vdW-DF2 made the structures and vibrations, from starts that learned potentials proposed, and r²SCAN+rVV10, optB88-vdW and RPBE are single points on those structures. optB88-vdW is close kin to rev-vdW-DF2, so their agreement shows little. RPBE has no dispersion, so it binds large fragments too weakly, to the slab and to each other. A star marks what is adsorbed. Energies are electronic, with no zero-point energy unless they say so. PET-MAD ran with D3 dispersion. The slab is Ni36Si72, with its lowest 54 atoms held, in a cell of 1.15 nm² by 32.5 Å, with a dipole correction. Its k-mesh is 2×2 shifted for structures and 3×3 shifted for energies, which are extrapolated from a Gaussian smearing of 0.2 eV. Each energy had a search for lower electronic states. rev-vdW-DF2's also tested for a magnet, and the other methods have spin only where it found one. In a bond or a structure the slab's atoms are marked (s) and the layer's (l), and z is from the slab's highest atom under the layer alone. Atoms count as bonded within 1.22 times the sum of their covalent radii plus 0.1 Å, and hollows of different stacking aren't told apart. Wavenumbers are with the slab held still, so by the reduced mass the stretch of a bond to one of its atoms is too low, by up to about half where that atom is much the lighter. The layer is held still too, so the stretch of a heavy atom's bond to one of its light atoms can be several times too low. The layer serves as the surface. Its atoms stay near their places in the lowest arrangement found in which all touch the slab, and none of the slab's moves by over about 1.8 Å. Each energy is taken against that layer alone. Whatever the equation names is added to the whole layer. Whether such a layer would form, or last at a process's temperature, isn't tested here. Each reactant and product is at its lowest found, in a cell of its own with the whole layer. But SiH2Cl2* was sought by landing the free molecule, so a lower form may lie behind a barrier. A path may pass through such a form, and the values still count from the given one.", "the_layer_alone_in_rev-vdW-DF2": {"copies_by_their_bonds": {"Si to 1 Ni and 3 Si": 9, "Si to 1 Si": 9}, "contacts_of_bonding_length_between_copies": {"Si–Si": 27}}, "search": "The learned potential PET-MAD began 18 scans and 40 guesses with the bonds half made, and refined the lowest. DFT tried 2 of its lowest paths, and a lower one may exist. Moves between sites are taken to be faster than the step.", "known_errors": ["Against 15 barriers of small molecules on Ru, Rh, Ir and NiAl, derived from measurements (three are those of functionals that match molecular beams, one of them RPBE), the mean absolute error was 0.41 eV (46% of the mean size) in rev-vdW-DF2, 0.50 (55%) in r²SCAN+rVV10, 0.35 (39%) in optB88-vdW and 0.16 (18%) in RPBE. On average rev-vdW-DF2 put the 7 from the gas 0.56 eV (77%) too low, the 5 splittings on the surface 0.29 eV (31%) too low and the 3 recombinations 0.28 eV (22%) too high. In rev-vdW-DF2, 29 differences between them of over 0.2 eV (0.87 on average) were 58% off, and 86% had the right sign. So rev-vdW-DF2 missed our pass mark (0.2 eV and 25%, with differences under 50% off and 85% right in sign). RPBE met it. Trends between faces are barely tested. No measured case had a halogen, a precursor or a large ligand, or was on Mo or a silicide.", "That check is of clean faces. Among spectators only two values were checked, water's binding among O on Ru and CO's barrier to burning among O on Rh (with 0.44 of a layer, against the measured 0.5), and the mean absolute error was 0.18 eV (20% of the mean size) in rev-vdW-DF2, 0.33 (37%) in r²SCAN+rVV10, 0.18 (21%) in optB88-vdW and 0.27 (30%) in RPBE. These are too few for a pass.", "A lower arrangement may exist. A fragment that is no step's reactant has seldom had such a start.", "Of 161 random states and tops on covered faces, a search twice as long from another seed found one lower by over 0.1 eV for 29 (18%), by 1.12 eV at most, and only a higher one for 25. It found one for 1 of the 2 that had none.", "In 14 random cases with no spin in the narrower cells, VASP's r²SCAN+rVV10 gave the saddles' heights over their two ends within 0.008 eV of this program's on average (1.0% of their mean size), and 0.04 eV at worst."], "outcome": "The top is a saddle that was converged on DFT's forces, with a negative curvature along its mode. DFT relaxations from its two sides gave the structures before and after it. Those could stop at 0.05 eV/Å, so either may be a shelf and no true minimum.", "top_above_the_reactants_eV": {"covered": {"rev-vdW-DF2": 0.71, "r²SCAN+rVV10": 0.77, "optB88-vdW": 0.78, "RPBE": 0.96, "range": "0.25 eV, 31% of their mean size (0.07 eV without RPBE)"}, "clean": {"rev-vdW-DF2": 0.5, "r²SCAN+rVV10": 0.56, "optB88-vdW": 0.54, "RPBE": 0.59}}, "top_above_the_free_molecule_eV": {"covered": {"rev-vdW-DF2": 0.4, "r²SCAN+rVV10": 0.45, "optB88-vdW": 0.38, "RPBE": 1.16, "range": "0.78 eV, 131% of their mean size (0.07 eV without RPBE)", "signs": "agree"}, "clean": {"rev-vdW-DF2": 0.14, "r²SCAN+rVV10": 0.19, "optB88-vdW": 0.1, "RPBE": 0.78}}, "top_above_the_products_eV": {"covered": {"rev-vdW-DF2": 1.6, "r²SCAN+rVV10": 1.77, "optB88-vdW": 1.86, "RPBE": 1.77, "range": "0.26 eV, 15% of their mean size (0.26 eV without RPBE)"}, "clean": {"rev-vdW-DF2": 1.26, "r²SCAN+rVV10": 1.51, "optB88-vdW": 1.29, "RPBE": 1.22}}, "reaction_energy_eV": {"covered": {"rev-vdW-DF2": -0.89, "r²SCAN+rVV10": -1.0, "optB88-vdW": -1.08, "RPBE": -0.82, "range": "0.26 eV, 27% of their mean size (0.19 eV without RPBE)", "signs": "agree"}, "clean": {"rev-vdW-DF2": -0.76, "r²SCAN+rVV10": -0.96, "optB88-vdW": -0.75, "RPBE": -0.63}}, "rise_of_the_top_from_the_clean_face_eV": {"rev-vdW-DF2": 0.25, "r²SCAN+rVV10": 0.26, "optB88-vdW": 0.28, "RPBE": 0.38, "range": "0.13 eV, 44% of their mean size (0.03 eV without RPBE)", "signs": "agree"}, "rates": {"about": "By transition-state theory, at kT/h over the highest in free energy of the top and the two sides, with no tunnelling, diffusion or count of equivalent paths. Where two fragments meet, a constant is per site, and is to be multiplied by both coverages. The adsorbate's atoms vibrate harmonically on a rigid slab, with imaginary modes and those under 50 cm⁻¹ raised to that, which understates the entropy of what is loosely bound. They leave out the layer's own vibrations and the entropy of its arrangements.", "°C": [200, 300, 400], "forward": {"rev-vdW-DF2_zero_point_change_to_the_top_eV": -0.1, "rev-vdW-DF2_prefactor_over_the_top_at_300_°C_per_s": "1.1e+12", "log10_rate_constant_per_s": {"rev-vdW-DF2": [5.5, 6.7, 7.5], "r²SCAN+rVV10": [4.8, 6.1, 7.0], "optB88-vdW": [4.7, 6.1, 7.0], "RPBE": [2.8, 4.5, 5.6], "range": [2.7, 2.2, 1.9], "range_without_RPBE": [0.8, 0.6, 0.5]}}, "backward": {"rev-vdW-DF2_zero_point_change_to_the_top_eV": -0.07, "rev-vdW-DF2_prefactor_over_the_top_at_300_°C_per_s": "1.0e+13", "log10_rate_constant_per_s": {"rev-vdW-DF2": [-3.4, -0.5, 1.6], "r²SCAN+rVV10": [-5.2, -2.0, 0.3], "optB88-vdW": [-6.1, -2.7, -0.3], "RPBE": [-5.2, -2.0, 0.3], "range": [2.7, 2.2, 1.9], "range_without_RPBE": [2.7, 2.2, 1.9]}}, "from_the_gas": {"about": "Of an ideal gas that is trapped at every collision, and then either leaves or takes this step, on 15 sites a nm².", "collisions_per_site_and_s_at_10_Pa": [8000.0, 7300.0, 6700.0], "log10_chance_per_collision": {"rev-vdW-DF2": [-7.4, -6.6, -6.0], "r²SCAN+rVV10": [-7.9, -7.0, -6.4], "optB88-vdW": [-7.2, -6.5, -5.9], "RPBE": [-15.5, -13.3, -11.7], "range": [8.3, 6.8, 5.8], "range_without_RPBE": [0.7, 0.5, 0.5]}}}, "in_rev-vdW-DF2": {"apart": {"SiH2Cl2*": "no bond to the slab", "SiHCl2*": "Si to 1 Si", "H*": "H to 1 Si"}, "along_the_path": {"before": {"eV_against_the_top_on_the_structures_mesh": -0.69, "parting_Si2–H3_Å": 1.48, "bonded": "no bond to the slab"}, "top": {"eV_against_the_top_on_the_structures_mesh": 0.0, "parting_Si2–H3_Å": 1.66, "bonded": "Si to 1 Si; H to 1 Si"}, "after": {"eV_against_the_top_on_the_structures_mesh": -1.16, "parting_Si2–H3_Å": 3.5, "bonded": "Si to 1 Si; H to 1 Si"}}, "at_the_top": {"bonds_to_the_slab_Å": {"Si2–Si(l)": [2.61], "H3–Si(l)": [1.89]}, "own_bonds_Å": {"Cl1–Si2": 2.14, "Si2–H3": 1.66, "Si2–H4": 1.5, "Si2–Cl5": 2.09}, "bader_charge_e": -0.34, "bader_charges_e": {"Cl1": -0.72, "Si2": 2.26, "H3": -0.51, "H4": -0.62, "Cl5": -0.74}, "work_function_eV": {"the_layer_alone": 4.77, "with_it": 5.11}, "wavenumbers_cm-1": "222i 30 33 52 74 103 169 377 489 493 602 745 834 1204 2112", "structure_Å": "Cl1 0.00 0.00 5.35; Si2 1.68 1.28 4.96; H3 2.31 2.43 3.96; H4 1.37 2.28 6.03; Cl5 3.40 0.27 5.58; Si(l) 1.46 0.30 2.55; Si(l) 3.28 3.46 2.70"}}, "notes": ["SiH2Cl2* is taken as it lands from the gas, with no full bond from its Si to the slab. A form with one may be much lower, and may be the one in which it lands on another face.", "In RPBE the reactant lies above the free molecule at this structure, so barriers and rates from that state mean little there."], "doubts": ["Some of these results are doubtful; see the notes after them."], "notes_on_the_results": {"doubts": ["SiHCl2* moves an atom of the slab or the layer by 1.35 Å, so it doesn't simply lie on the face as that was cut."]}, "run_times": ["a search for a fragment's layers with the learned potential PET-MAD (129 atoms): 3,088 s on 16 vCPUs (AMD EPYC).", "anneals by molecular dynamics, and relaxations with a learned potential, and not DFT (126 atoms): 99 s on one shared H100.", "relaxations with a learned potential, and not DFT (126 atoms): 1 s on one shared H100.", "rev-vdW-DF2 relaxation of a slab in our DFT code, 2 runs (126 atoms): 61 to 89 s each on 16 vCPUs (AMD EPYC).", "rev-vdW-DF2 single point on a slab in our DFT code, with a search for lower electronic states, 4 runs (126 to 131 atoms): 61 to 525 s each on 16 vCPUs (AMD EPYC, Intel Xeon).", "a search for a fragment's poses with the learned potential PET-MAD (131 atoms): 504 s on 16 vCPUs (AMD EPYC).", "a search for a step's saddles with the learned potential PET-MAD (131 atoms): 1,572 s on 16 vCPUs (AMD EPYC).", "rev-vdW-DF2 search for a saddle and its ends in our DFT code, with the learned potential PET-MAD choosing the steps (131 atoms): 1,326 s on 16 vCPUs (Intel Xeon).", "r²SCAN+rVV10 single point on a slab in our DFT code, with a search for lower electronic states, 2 runs (126 to 131 atoms): 257 to 523 s each on 16 vCPUs (AMD EPYC, Intel Xeon).", "optB88-vdW single point on a slab in our DFT code, with a search for lower electronic states, 2 runs (126 to 131 atoms): 110 to 178 s each on 16 vCPUs (Intel Xeon).", "RPBE single point on a slab in our DFT code, with a search for lower electronic states, 2 runs (126 to 131 atoms): 45 to 50 s each on 16 vCPUs (AMD EPYC).", "rev-vdW-DF2 force constants of an adsorbate by finite differences in our DFT code (131 atoms): 495 s on 16 vCPUs (AMD EPYC)."]}